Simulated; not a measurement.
{"formula": "Pa3Rh3Sb4", "space_group": "I-43d", "property": "point defect", "of": {"defect": "interstitial H"}, "method": {"name": "DD-RSH-CAM supercell at one k-point, with the atoms held where r²SCAN left them after a search in PBEsol, and corrected for its size", "program": "VASP 6.6.1, with our DFT code for the band gap and the permittivities, and pydefect 0.10.1 for the correction"}, "notes": ["Charges from +1 to −1 were calculated, in a supercell of 60 atoms whose images lie 9.6 Å apart. There, at one mean-value k-point, away from Γ, VASP relaxed twelve defect structures with PBEsol, and then, with r²SCAN, the best at each charge that the defect held. A relaxation stops, often at its first step in the second functional, once it is predicted to gain under 4 meV more in the first or 8 meV in the second, and that gain is counted. One that runs out of steps may have up to 50 meV left. The size correction (after Kumagai and Oba) uses a static permittivity of 54.", "Only its likeliest places were calculated, so a lower one may have been missed. Only the nearest neighbours are listed, so longer bonds may be left out.", "The remaining notes are on the crystal's structure and ground state.", "Few compounds of Pa have been made, so a missing competing phase is likelier than usual."], "caution": "Some of these results are doubtful; see the notes after them.", "values": {"host_band_gap_eV": 0.73, "stable_charges": [1, 0], "transition_levels": [{"charges": "+1/0", "above_valence_band_eV": 0.25, "below_conduction_band_eV": 0.48}]}, "structure": {"cell": {"a": 9.608}, "sites": [["Pa", "12a", 0.375, 0, 0.25], ["Rh", "12b", 0.875, 0, 0.25], ["Sb", "16c", 0.0854, 0.0854, 0.0854]], "relaxed_in": "r²SCAN", "starting_structure": "a calculated one from the Alexandria database"}, "ground_state": {"method": "r²SCAN", "program": "our DFT code", "energy_above_hull_meV_per_atom": 0, "magnetic_order": "none"}, "notes_on_the_results": {"notes": ["VASP then ran DD-RSH-CAM on three of the defect's structures and on the perfect cell, with the atoms held. Those are the states that were stable in r²SCAN or might become so, and the hybrid hasn't tested any other charge. The valence-band top is the perfect cell's highest level, moved by r²SCAN's step from its k-point to the true top, and the gap of 0.7 eV is DD-RSH-CAM's by our DFT code. These values leave out spin–orbit coupling, which narrows the ground state's gap by 0.08 eV. DD-RSH-CAM's share of exact exchange falls from 100% at short range to 3% at long range, which is the inverse of the crystal's electronic permittivity, and is half way between at 0.3 Å. Where a band edge is made of d levels whose shell isn't full, DD-RSH-CAM's gap can be far too wide: by 1 to 3 eV in the monoxides from MnO to NiO (Liu et al., 2020, J. Phys.: Condens. Matter 32, 015502). In our tests it is 0.7 eV too wide in TiO₂, whose shell is empty, and in LiCoO₂, whose cobalt has no moment, it is 6.5 eV where HSE06 gives 4.2. Where a band edge is made of f levels, DD-RSH-CAM's gap can be far too wide. In our tests of CeO₂ and ThO₂, whose f shells are empty, it is 5.0 and 7.3 eV, where HSE06 gives 3.6 and 6.1.", "As the Fermi level rises through the gap, the defect's charge goes from +1 to 0. (+1/0) lies 0.25 eV above the valence-band top and 0.48 eV below the conduction-band bottom. No negative state was found to be stable in the gap (though the crossing (0/−1) lies only 0.38 eV inside the conduction band).", "Counting from the valence-band top, the study from r²SCAN's energies, in HSE06's gap of 0.9 eV, has (+1/0) at 0.62 eV. That puts (+1/0) 0.29 eV below HSE06's conduction-band bottom.", "At a charge of +1, it has 1 Rh at 1.71 Å. At a charge of 0, with one unpaired electron and 90% of the atoms' spin on one Pa, it has 1 Rh at 1.69 Å.", "Much of the conduction-band bottom lies on Pa, whose 5f levels r²SCAN misplaces, so the defect's levels are less sure than usual.", "The remaining notes are on the crystal's structure and ground state.", "The ground state's band edges weren't searched for again with spin–orbit coupling, so its gap with that may be too wide.", "In r²SCAN, a gap as narrow as this crystal's is often half the real one, or less."], "on_the_method": {"known_error": "This sort of defect wasn't checked systematically, but donors' levels deeper than 0.1 eV were 0.4 eV from measured ones on average, and anion vacancies' 0.2 eV."}}, "run_times": {"this_property": ["Our DFT code, r²SCAN DFPT permittivity and Born charges with their ground state (20 atoms, 5×5×5 k-mesh, 8×8×8 k-mesh for the field's response in a reduced basis): 11 min on 16 vCPUs (Intel Xeon).", "Our DFT code, RPA@r²SCAN dielectric matrix at one q-point with its ground state (20 atoms, 1 k-point, 1,850 empty bands, 150 eV screening cutoff): 93 s on 16 vCPUs (Intel Xeon).", "Our DFT code, DD-RSH-CAM single point (20 atoms, 32 k-points): 3.3 min on 16 vCPUs (Intel Xeon).", "Our DFT code, DD-RSH-CAM's screened stand-in single point with band energies (20 atoms, 32 k-points, bands at 3 k-points): 2.9 min on 16 vCPUs (AMD EPYC).", "Our DFT code, r²SCAN single point (20 atoms, 3×3×3 k-mesh): 23 s on 4 vCPUs (Intel Xeon).", "Our DFT code, HSE06 single point with band energies (20 atoms, 32 k-points, bands at 3 k-points): 2.8 min on 16 vCPUs (AMD EPYC).", "Our DFT code, r²SCAN single point with band energies (20 atoms, 4×4×4 k-mesh, bands at 4 k-points): 54 s on 4 vCPUs (Intel Xeon).", "Our DFT code, r²SCAN DFPT Γ-point phonons, permittivity and Born charges with their ground state (20 atoms, 5×5×5 k-mesh, 8×8×8 k-mesh for the field's response in a reduced basis): 22 min on 32 vCPUs (Intel Xeon).", "pydefect, finite-size charge corrections, 14 runs: 1 to 2 s each on 4 vCPUs, summing to 27 s.", "Its runs, timed or not, include those on the perfect crystal, and the semilocal search for the defect's structures."]}}